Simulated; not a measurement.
{"formula": "SrLaAuSn", "space_group": "F-43m", "property": "Mössbauer parameters", "of": {"nucleus": "119Sn"}, "method": {"name": "r²SCAN", "program": "dft", "known_error": "In our tests its isomer shifts missed 27 measured ones by 0.12 mm/s on average, and its splittings were typically a quarter off, and too large for tin(II)."}, "notes": ["The parameters are for atoms at rest. Velocities are for the γ ray of 23.87 keV.", "The isomer shift is against CaSnO₃ or SnO₂, from the density at the nucleus by a straight line that is fitted to the measured shifts of 27 sites. How well it ranks similar crystals hasn't been tested.", "The values leave out spin–orbit coupling."], "caution": "The crystal's structure or ground state is in some doubt; see the notes after the results.", "structure": {"cell": {"a": 7.819}, "sites": [["Sr", "4a", 0, 0, 0], ["La", "4b", 0.5, 0.5, 0.5], ["Au", "4c", 0.25, 0.25, 0.25], ["Sn", "4d", 0.75, 0.75, 0.75]], "relaxed_in": "r²SCAN", "starting_structure": "a calculated one from the Alexandria database"}, "values": {"sites": {"Sn": {"isomer_shift_mm_per_s": 1.99, "quadrupole_splitting_mm_per_s": 0}}}, "ground_state": {"method": "r²SCAN", "program": "dft", "energy_above_hull_meV_per_atom": 51, "magnetic_order": "none"}, "notes_on_the_results": {"notes": ["By Löwdin's projections, Sn's valence shell holds 1.38 s and 3.23 p electrons. These counts move charge from anions to cations, so they compare only between sites with like neighbours, and to about 0.03 electron. In a few test crystals an s electron was worth about +3.6 mm/s of shift, and a p electron −0.4.", "The remaining notes are on the crystal's structure and ground state.", "The ground state's bands, in r²SCAN, touch or overlap only slightly, and that functional can close a real gap."]}, "run_times": {"this_property": ["r²SCAN single point with electric field gradients (4 atoms, 7×7×7 k-mesh): 6 s on 4 vCPUs (AMD EPYC).", "r²SCAN single point (4 atoms, 7×7×7 k-mesh): 7 s on 4 vCPUs (AMD EPYC).", "Together these used 52 vCPU-seconds."]}}